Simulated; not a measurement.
{"formula": "Zr6C3ON2", "space_group": "C2/m", "property": "orbital make-up of the electronic states", "method": {"name": "r²SCAN, with Löwdin's projections of the states", "program": "our DFT code", "known_error": "In our tests on 61 crystals, our DFT code and VASP agreed within 0.05 eV on a centre and 1 point on a share nine times in ten, but another choice of orbitals often changes a share by 10 to 60% of itself, and typically moves a centre by 0.1 eV, or by 0.3 for an early metal's d and 0.7 for a metal's p."}, "notes": ["Our DFT code projects the states on free atoms' orbitals, made orthogonal by Löwdin's method, and our own script averages over energy, so counts and shares are approximate.", "A shell's centre is the mean energy of the middle 80% of its filled states, over all its element's atoms, and its marks are the means around their 10% and 90% points. Its count includes its share of the bonds, so a formally empty shell has one too.", "What a shell has below the lowest energy that is counted, as in the 2s bands of N, O and F, is left out, so its count can be short.", "Energies are from the Fermi level, and states are counted down to −12 eV. A shell may have gaps between its marks, so its centre is a mean and needn't be a level. Weight in a distant band can pull a mark far out, and the centre too.", "Densities of states are of both spins, and are converged to about 5%, except beside narrow peaks and in dips. Those at the Fermi level are averaged over about 0.1 eV, so beside a steep edge they take in its tail.", "The rest of the states lies in shells that aren't named, such as most elements' outer s, or in no orbital, as between the atoms. Most metals' empty p shells aren't projected on, so their neighbours' counts and shares take in part of that weight."], "values": {"filled_shells": {"Zr 4d": {"electrons_per_atom": 2.6, "centre_eV": -3.98, "lower_mark_eV": -8.4, "upper_mark_eV": -0.8}, "C 2p": {"electrons_per_atom": 3.3, "centre_eV": -3.55, "lower_mark_eV": -5.0, "upper_mark_eV": -2.3}, "O 2p": {"electrons_per_atom": 5.0, "centre_eV": -6.57, "lower_mark_eV": -7.2, "upper_mark_eV": -4.4}, "N 2p": {"electrons_per_atom": 4.2, "centre_eV": -4.85, "lower_mark_eV": -6.0, "upper_mark_eV": -2.9}}, "states_at_the_fermi_level_per_eV_per_atom": 0.25, "mean_states_per_eV_per_atom_in_ranges_from_the_fermi_level": {"−1.5 to 0 eV": 0.19, "−0.3 to 0 eV": 0.22, "0 to 0.3 eV": 0.27, "0 to 1.5 eV": 0.33}, "shares_at_the_fermi_level_percent": {"Zr 4d": 79, "C 2p": 8, "N 2p": 7, "O 2p": 3, "the rest": 3}, "states_at_the_fermi_level_per_eV_per_atom_of_its_element": {"Zr 4d": 0.39, "C 2p": 0.081, "O 2p": 0.083, "N 2p": 0.1}}, "structure": {"cell": {"a": 14.354, "b": 3.283, "c": 6.595, "beta": 103.51}, "sites": [["Zr", "4i", 0.1672, 0, 0.0842], ["Zr", "4i", 0.1709, 0, 0.5837], ["Zr", "4i", 0.4987, 0, 0.7629], ["C", "2a", 0, 0, 0], ["C", "4i", 0.3338, 0, 0.6654], ["O", "2c", 0, 0, 0.5], ["N", "4i", 0.3351, 0, 0.1708]], "relaxed_in": "r²SCAN", "starting_structure": "a calculated one from the Alexandria database"}, "ground_state": {"method": "r²SCAN", "program": "our DFT code", "energy_above_hull_meV_per_atom": 9, "magnetic_order": "none"}, "notes_on_the_results": {"notes": ["Within 1.5 eV of the Fermi level the density of states, per eV and atom and averaged over about 0.1 eV, is highest (0.40) at the upper end of that range. Within 1.5 eV of the Fermi level it is lowest (0.12) at the lower end of that range."]}, "run_times": {"this_property": ["Our DFT code, r²SCAN single point with density of states (12 atoms, 726 k-points, 4,410-point k-mesh for the density of states): 96 s on 16 vCPUs (Intel Xeon)."]}}